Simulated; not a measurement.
{"formula": "SrRu2B2", "space_group": "I4/mmm", "property": "Mössbauer parameters", "of": {"nucleus": "99Ru"}, "method": {"name": "r²SCAN", "program": "dft", "known_error": "In our tests its isomer shifts missed 11 measured ones by 0.06 mm/s on average, of a range of 1.9."}, "notes": ["The parameters are for atoms at rest. Velocities are for the γ ray of 89.4 keV. The coupling is eQVzz, for the excited level's tabulated quadrupole moment Q of +231 mb (Stone, IAEA, INDC(NDS)-0833, 2021).", "The isomer shift is against Ru metal, from the density at the nucleus by a straight line that is fitted to the measured shifts of 11 sites. Four of those are complex ions, which we calculated in salts of our own choice. We haven't compared this nucleus's calculated couplings with measured ones."], "structure": {"cell": {"a": 4.007, "c": 10.434}, "sites": [["Sr", "2a", 0, 0, 0], ["Ru", "4d", 0, 0.5, 0.25], ["B", "4e", 0, 0, 0.3068]], "relaxed_in": "r²SCAN", "starting_structure": "a calculated one, made by putting other elements into a structure from the Materials Project or the Crystallography Open Database and relaxing it with the learned potential PET-OMat"}, "values": {"sites": {"Ru": {"isomer_shift_mm_per_s": -0.1, "quadrupole_coupling_mm_per_s": 1.3, "Vzz_1e21_V_per_m2": 16.8, "asymmetry": 0, "Vzz_axis": "along c"}}}, "ground_state": {"method": "r²SCAN", "program": "dft", "energy_above_hull_meV_per_atom": 0, "magnetic_order": "none"}, "notes_on_the_results": {"notes": ["By Löwdin's projections, Ru's d orbitals hold 7.30 electrons, and dxy + dx²−y² − (dxz + dyz)/2 − dz² is −0.33, with z along the axis of Vzz. These counts move charge from anions to cations, so they compare only between sites with like neighbours, and to about 0.03 electron. A positive imbalance makes Vzz more positive, but uneven p orbitals, which aren't counted, often outweigh it."]}, "run_times": {"this_property": ["r²SCAN single point with electric field gradients, 2 runs (5 atoms): 12 s (2,304 k-points) and 20 s (4,800 k-points) on 4 vCPUs (AMD EPYC).", "r²SCAN single point (5 atoms, 1,125 k-points): 8 s on 4 vCPUs (AMD EPYC).", "Together these used 2.7 vCPU-minutes."]}}